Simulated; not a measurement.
{"formula": "Ba2Rh2Sb", "space_group": "C2/c", "property": "relaxed structure and formation energy", "method": {"name": "r²SCAN+rVV10", "program": "dft"}, "notes": ["A learned potential took the relaxation's first steps, and DFT finished it. No distortion of lower symmetry was looked for, except any that an order of spins or orbitals brings, so the crystal may be unstable against one.", "The values with spin–orbit coupling rest on a further run, with no atom moved. All the others leave it out.", "The hull is built from a list of measured and predicted phases of these elements, in the same method. Most of those were relaxed by a learned potential and then loosely by DFT, which in a few left the potential's cell as it was.", "In our tests the cohesive energies of 22 transition metals missed by 0.4 eV per atom on average, and a compound carries its elements' errors in proportion.", "The states at the Fermi level are averaged over about 0.1 eV.", "The formation energy is relative to bcc Ba, fcc Rh and rhombohedral Sb.", "Our list of phases has no other structure of this formula, so none was compared."], "structure": {"cell": {"a": 10.266, "b": 6.255, "c": 8.259, "beta": 101.93}, "sites": [["Ba", "8f", 0.1456, 0.1331, 0.1429], ["Rh", "8f", 0.1318, 0.3665, 0.4992], ["Sb", "4e", 0, 0.6064, 0.25]], "relaxed_in": "r²SCAN+rVV10", "before_relaxation": {"source": "a calculated one from the Alexandria database", "space_group": "C2/c", "cell": {"a": 10.491, "b": 6.362, "c": 8.346, "beta": 102.07}, "sites": [["Ba", "8f", 0.1476, 0.1305, 0.1452], ["Rh", "8f", 0.1298, 0.3665, 0.5011], ["Sb", "4e", 0, 0.6019, 0.25]]}}, "values": {"formation_energy_eV_per_atom": -0.628, "energy_above_hull_meV_per_atom": 78, "cohesive_energy_eV_per_atom": 4.41, "band_gap_eV": 0.0, "states_at_fermi_level_per_eV_per_atom": 0.2, "unenhanced_sommerfeld_coefficient_mJ_per_K2_per_mol_of_atoms": 0.46, "density_g_per_cm3": 7.71, "volume_Å3_per_atom": 25.94, "magnetic_order": "none", "formation_energy_with_spin_orbit_eV_per_atom": -0.626, "band_gap_with_spin_orbit_eV": 0.0, "states_at_fermi_level_with_spin_orbit_per_eV_per_atom": 0.2, "dimensions_of_bonding": 3, "is_polar": false, "nearest_neighbours_Å": {"Rh–Sb": 2.68, "Ba–Rh": 3.2}, "neighbours": {"Ba": "6 Rh at 3.20 to 3.34 Å, 4 Sb at 3.51 to 3.80 Å and 5 Ba (1 at 3.78, 2 at 3.79 and 2 at 3.99 Å)", "Rh": "2 Sb at 2.68 and 2.70 Å, 2 Rh at 2.83 and 3.18 Å and 6 Ba at 3.20 to 3.34 Å", "Sb": "4 Rh (2 at 2.68 and 2 at 2.70 Å) and 8 Ba at 3.51 to 3.80 Å"}, "lowest_mixture_of_other_formulas": [{"formula": "Rh", "share_of_atoms": 0.36}, {"formula": "Ba5Sb3", "space_group": "P6_3/mcm", "share_of_atoms": 0.32, "formation_energy_eV_per_atom": -1.262, "structure_is_from": "the Materials Project"}, {"formula": "Ba5RhSb2", "space_group": "Pbam", "share_of_atoms": 0.32, "formation_energy_eV_per_atom": -0.944, "structure_is_by_analogy": true}], "energy_above_that_mixture_meV_per_atom": 78}, "notes_on_the_results": {"notes": ["No lower state came from starting with parallel spins.", "It has no gap, as the valence and conduction bands overlap, by at least 0.39 eV.", "With spin–orbit coupling it has no gap, as the valence and conduction bands overlap by at least 0.37 eV. Without it there is none, as they overlap by at least 0.39 eV. The two overlaps come from different k-points, so a change in them needn't all be the coupling's."], "on_the_method": {"known_error": "On compounds with a large volume per atom in our tests, it missed measured formation enthalpies by 0.06 eV per atom and volumes by 1.7% on average. Its competing phases and elements may have used any of our builds. Put on one zero, their energies agreed within 0.13 meV per atom in nine of ten, but about one magnetic run in fifty ended in another state."}}, "run_times": {"relaxation_and_ground_state": ["The learned potential PET-MAD, first guess at the structure, which DFT may not use (10 atoms): 13 s on 4 vCPUs (AMD EPYC).", "r²SCAN+rVV10 single point, 2 runs (10 atoms): 17 s (36 k-points, spin-polarised) and 17 s (147 k-points, light settings) on 4 vCPUs (AMD EPYC).", "r²SCAN+rVV10 single point, 3 runs (10 atoms): from 9 s (147 k-points, spin-polarised, light settings) to 10 s (320 k-points) on 16 vCPUs (AMD EPYC), summing to 28 s.", "r²SCAN+rVV10 relaxation (10 atoms, 144 k-points, 7 steps): 17 s on 16 vCPUs (AMD EPYC).", "r²SCAN+rVV10 single point with band energies, 3 runs (10 atoms, 192 k-points): from 10 s (bands at 44 k-points) to 18 s (bands at 234 k-points) on 16 vCPUs (AMD EPYC), summing to 39 s.", "r²SCAN+rVV10 single point with density of states (10 atoms, 75 k-points, 600-point k-mesh for the density of states): 16 s on 16 vCPUs (AMD EPYC).", "r²SCAN+rVV10+SOC single point with density of states (10 atoms, 75 k-points, 600-point k-mesh for the density of states): 51 s on 16 vCPUs (AMD EPYC).", "r²SCAN+rVV10+SOC single point with band energies (10 atoms, 75 k-points, bands at 11 k-points): 13 s on 16 vCPUs (AMD EPYC).", "Together these used 47 vCPU-minutes."]}}